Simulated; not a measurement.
{"formula": "TlInTe2", "space_group": "I4/mcm", "property": "sound speeds, the Debye temperature, and rough estimates of the thermal conductivity", "method": {"name": "Christoffel's equation for sound, starting from the crystal as relaxed in r²SCAN", "program": "VASP 6.6.1", "run_in": "r²SCAN", "by_quantity": ["Debye temperature, longitudinal speed of sound, transverse speed of sound: r²SCAN, from the elastic constants"], "in_general": "The elastic constants, from strained cells in the ground state's own method, give the speeds and the Debye temperature. Cahill's model gives the conductivity of a glass, and Slack's formula a rough one for the crystal, with no scattering calculated and the anharmonicity guessed from Poisson's ratio. In our test on 51 measured crystals, with r²SCAN's elastic constants, Slack's was typically off by a factor of 2.6, either way. The ground state's own program gives the stresses. Our own scripts fit the elastic constants to them, and apply the published formulas."}, "structure": {"cell": {"a": 8.659, "c": 7.277}, "sites": [["Tl", "4a", 0, 0, 0.25], ["In", "4b", 0, 0.5, 0.25], ["Te", "8h", 0.1773, 0.6773, 0]], "relaxed_in": "r²SCAN", "starting_structure": "a measured one from the Crystallography Open Database"}, "values": {"longitudinal_sound_speed_of_a_polycrystal_in_km/s": 2.39, "shear_sound_speed_of_a_polycrystal_in_km/s": 1.37, "Debye_mean_of_the_sound_speeds_in_km/s": 1.51, "highest_sound_speed_in_any_direction_in_km/s": 2.93, "lowest_sound_speed_in_any_direction_in_km/s": 1.15, "acoustic_impedance_of_a_polycrystal_in_MRayl": 16.7, "Debye_temperature_from_the_elastic_constants_in_K": 138, "least_lattice_thermal_conductivity_at_300_K_by_Cahill's_model_in_W/(m_K)": 0.27, "lattice_thermal_conductivity_at_300_K_by_Slack's_formula_in_W/(m_K)": 1.4}, "notes_on_the_results": {"notes": ["Sound, from the elastic constants by VASP's r²SCAN: in a polycrystal 2.39 km/s lengthwise and 1.37 in shear, from a bulk modulus of 22.7 GPa, a shear modulus of 13.1 GPa and a density of 6.99 g/cm³. Its acoustic impedance is 16.7 MRayl.", "The three waves' speeds in km/s are 2.19, 1.37 and 1.34 along a; 2.93, 1.37 and 1.37 along c. Over all directions they range from 1.15 to 2.93.", "Debye temperature: 138 K, from a mean speed of 1.51 km/s, which is over the single crystal's directions and weights the slowest waves most.", "Cahill's model gives 0.27 W/(m K) at 300 K for the conductivity that its lattice would have as a glass, which is roughly the least that it could have.", "Slack's formula gives 1.4 W/(m K) at 300 K, for 8 atoms in the primitive cell and a Grüneisen parameter of 1.54, which is only guessed from Poisson's ratio, 0.26. No scattering of phonons was calculated."]}, "run_times": {"this_calculation": ["The learned potential PET-OMat, finite-difference Hessian to precondition DFT's relaxation, 5 runs (8 atoms): 9 to 11 s each on 4 vCPUs (AMD EPYC), summing to 50 s.", "VASP, r²SCAN relaxation in a fixed cell for the elastic constants, 5 runs (8 atoms, 192 k-points): from 3.9 min (2 steps) to 19 min (5 steps) on 16 vCPUs, summing to 64 min.", "Together these used 17 vCPU-hours."]}}